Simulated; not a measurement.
{"material": "amorphous SiO₂/largely crystalline HfO₂ with an oxide layer of 50% Ca and 50% V", "family": "dipole layers between amorphous silica and largely crystalline hafnia", "design": {"dopant": "V", "codopant": "Ca", "share": 50}, "added_cations_1e14_per_cm2": {"Ca": 3.63, "V": 3.63}, "method": "Learned potentials made this structure. NEP89 quenched the two films, and PET-MAD relaxed them, and then, with every mass set to 25 u, melted the middle of the stack at 5000 K, held it at 3200 K for 4.5 ps, cooled it to 1400 K in 9 ps and then to 100 K, and relaxed it. r²SCAN at 500 eV (PAW, Γ point, dipole correction) then relaxed it for up to 12 steps, towards 0.12 eV/Å. Atoms tagged 0 stayed where the potentials put them, and those tagged 2 moved as one body. The undoped stacks' and crystalline oxides' values were calculated beforehand in the DFT code, with the same PAW files. A threshold shift is the vacuum step of a blank, which is the same stack with a layer of HfO₂, less this stack's.", "check_against_measurements": "This method missed its check: for six elements, differences between mean shifts were 0.32 V off, where 0.25 was allowed and predicting no change gives 0.44. That supports a large change's direction, and not its size. The other quantities are unchecked. No measured shift was compared for Ca. No measured shift was compared for V.", "limits": "There is no silicon channel, gate metal or fixed charge, and the layer was put at the interface by hand. The potentials have no explicit long-range electrostatics. PET-MAD's energies favour large dipoles more than r²SCAN's do, so it probably exaggerates differences between layers. The slab's free faces can set its gap. The melt's height is fixed by an assumed volume for each oxide, which the added thickness mostly repeats.", "note": "This is one small glass. Its step scatters from glass to glass by 0.6 to 1.2 V, depending on the layer, so only the mean of many is a prediction. A state's shares are as the DFT code divides it among the atoms, and another division would give other shares.", "zero_of_the_shifts": "The blank only adds HfO₂ to HfO₂, which should shift nothing, yet its vacuum step lies 0.26 ± 0.05 V from that of the stack with no layer, for an unknown cause. So the zero of these shifts is unsure by about that much, and those from the blank were mostly more negative than the measured ones.", "threshold_shift_of_all_cells_V": {"mean": -0.454, "standard_error": 0.074, "cells": 126, "mean_from_the_stack_with_no_layer": -0.197}, "r2SCAN": {"vacuum_step_hafnia_less_silica_eV": -2.075, "slab_gap_eV": 1.195, "highest_filled_state_shares": {"O": 0.94, "Si": 0.04, "Hf": 0.0, "Ca": 0.02, "V": 0.0}, "lowest_empty_state_shares": {"O": 0.25, "Si": 0.0, "Hf": 0.03, "Ca": 0.0, "V": 0.72}, "threshold_shift_V": 0.131, "largest_force_left_eV_per_angstrom": 0.761, "dopants": {"Ca": {"effective_coordination_number": 4.9, "oxygen_bond_angstrom": 2.36, "share_of_its_oxygens_on_Si": 0.59, "share_of_its_oxygens_on_Hf": 0.47}, "V": {"effective_coordination_number": 4.11, "oxygen_bond_angstrom": 1.755, "share_of_its_oxygens_on_Si": 0.24, "share_of_its_oxygens_on_Hf": 0.65}}, "Si_O_Si_bridges": 42, "oxygens_on_one_Si": 12, "O_O_bonds": 0}, "structure_from_the_learned_potentials": {"cell_angstrom": [10.5, 10.5, 30.0], "elements": "O O O O O Si Si O Si Si Si Si O O O O O O Si O O O Si O Si Si O Si Si O O O O O O Si O O O O Si O O O O Si Si Si O O O Si Si Si O O O O O O O Si O O O Si O O Si Si O O Hf Hf O Hf Hf O Hf O O O O O Hf O O O O Hf O O Hf Hf Hf Hf Hf O Hf O O Hf Hf O O O O O O O O Hf O O Hf O Hf O O O O O Hf O O Hf O O O O O Hf O O O O Hf O Hf O O O Hf O Ca O O V O O O V O V O Ca Ca O O O O O O O Ca V", "tags": "1110001010101101001111000100110001011100111010110101001111011100011100002121211222111211111221211111222121112222222222212111111221222111211212221111111111111111111111", "positions_angstrom": [[7.789, 0.634, 10.471], [1.378, 7.851, 10.086], [9.509, 7.626, 15.786], [3.056, 2.138, 5.614], [9.836, 2.84, 7.907], [6.588, 8.017, 8.864], [9.506, 7.913, 11.799], [6.633, 6.939, 7.659], [2.884, 8.241, 9.693], [5.746, 5.693, 7.171], [5.895, 3.715, 11.572], [9.728, 3.36, 6.352], [9.465, 9.136, 10.699], [4.338, 4.147, 11.984], [7.892, 8.933, 8.709], [2.81, 0.653, 11.428], [4.562, 0.267, 6.781], [6.863, 2.815, 7.847], [6.64, 6.757, 11.755], [2.096, 5.458, 11.004], [6.376, 3.289, 14.947], [6.371, 7.274, 10.258], [1.737, 2.535, 6.448], [1.404, 1.349, 7.524], [3.181, 6.99, 7.027], [0.897, 6.309, 10.271], [0.522, 5.616, 8.856], [4.098, 9.515, 7.648], [0.403, 0.901, 16.346], [3.932, 9.513, 13.249], [2.936, 9.624, 8.8], [5.341, 8.984, 8.537], [10.031, 4.957, 6.478], [4.107, 1.532, 13.585], [1.696, 6.51, 6.626], [1.972, 1.932, 10.876], [3.776, 8.233, 11.03], [10.287, 8.35, 13.11], [3.284, 7.019, 8.662], [5.412, 4.876, 8.533], [4.113, 0.407, 12.387], [0.649, 1.56, 10.025], [6.7, 5.118, 11.729], [1.871, 3.975, 7.216], [5.705, 2.953, 10.168], [6.883, 3.196, 6.252], [9.133, 6.096, 15.729], [2.83, 4.067, 11.349], [3.531, 8.483, 6.525], [1.795, 3.019, 12.133], [0.426, 2.668, 5.492], [3.944, 7.936, 12.637], [5.512, 3.273, 8.647], [0.095, 1.511, 8.479], [10.07, 6.499, 11.156], [7.986, 7.468, 12.263], [2.895, 3.034, 10.053], [7.772, 5.712, 14.961], [6.562, 4.777, 6.123], [5.49, 0.367, 11.589], [7.731, 0.222, 13.153], [8.666, 10.052, 9.611], [9.449, 0.382, 8.382], [4.343, 6.039, 6.447], [8.344, 2.953, 5.644], [7.024, 0.914, 11.928], [6.727, 2.534, 12.313], [5.432, 7.191, 12.775], [0.892, 5.282, 7.318], [4.426, 1.811, 6.405], [4.299, 2.592, 7.828], [5.72, 2.302, 5.557], [7.336, 1.785, 24.078], [0.175, 2.679, 20.4], [2.083, 0.641, 24.497], [0.344, 8.054, 20.351], [3.836, 1.792, 24.078], [7.391, 6.617, 18.853], [9.081, 0.106, 18.986], [2.08, 5.895, 24.506], [0.333, 3.045, 22.499], [9.083, 8.334, 24.447], [5.608, 6.883, 20.645], [2.411, 6.773, 20.34], [3.939, 2.756, 20.35], [5.588, 0.641, 24.501], [2.127, 1.816, 20.615], [4.11, 4.396, 14.765], [3.738, 9.424, 18.864], [7.271, 2.692, 20.414], [8.932, 1.556, 20.554], [0.331, 5.57, 22.691], [3.831, 7.045, 24.075], [2.114, 0.278, 19.143], [9.084, 9.702, 22.969], [5.684, 5.47, 19.066], [7.382, 8.035, 20.368], [5.588, 4.144, 20.792], [5.796, 5.499, 15.275], [9.136, 9.393, 20.805], [9.081, 5.893, 24.508], [0.332, 1.788, 24.078], [5.585, 9.706, 22.972], [5.585, 9.454, 20.75], [5.583, 5.897, 24.505], [7.199, 1.447, 18.588], [3.892, 1.431, 18.824], [1.66, 4.338, 20.714], [7.336, 0.32, 22.68], [5.583, 3.083, 24.452], [9.084, 3.08, 24.461], [2.082, 9.708, 22.969], [2.08, 8.336, 24.441], [0.332, 8.296, 22.488], [7.334, 7.042, 24.078], [0.332, 0.323, 22.683], [9.083, 4.452, 22.986], [7.343, 3.042, 22.499], [5.579, 8.337, 24.447], [5.82, 4.89, 17.095], [3.834, 8.297, 22.489], [9.073, 5.128, 17.122], [9.017, 5.409, 19.25], [9.12, 6.908, 20.639], [2.077, 9.37, 20.822], [5.595, 0.155, 18.975], [2.954, 8.499, 16.255], [7.338, 8.292, 22.491], [3.832, 5.569, 22.692], [0.31, 1.239, 19.064], [3.837, 0.323, 22.685], [5.583, 4.457, 22.983], [2.085, 3.082, 24.453], [7.357, 9.407, 18.891], [9.107, 4.145, 20.878], [7.365, 4.087, 18.983], [0.331, 7.044, 24.075], [5.303, 7.342, 15.854], [4.0, 8.111, 20.348], [9.082, 0.636, 24.499], [5.265, 9.812, 16.978], [7.335, 5.569, 22.691], [2.08, 4.455, 22.982], [3.835, 3.045, 22.496], [7.416, 3.071, 16.952], [0.664, 0.183, 14.944], [10.345, 3.782, 18.647], [4.432, 8.293, 17.0], [1.834, 4.77, 17.428], [1.794, 0.607, 17.156], [0.459, 6.299, 19.045], [4.744, 2.808, 14.762], [0.287, 9.27, 18.835], [0.354, 4.232, 16.872], [2.866, 7.121, 13.414], [9.056, 9.643, 14.52], [3.131, 0.155, 15.362], [9.423, 0.516, 16.936], [0.328, 2.628, 16.243], [4.346, 2.06, 16.149], [5.59, 1.581, 20.617], [4.439, 7.091, 18.404], [0.1, 5.286, 15.382], [3.662, 4.55, 19.201], [1.184, 7.539, 14.69], [2.028, 5.373, 19.401]]}, "structure_after_r2SCAN": {"cell_angstrom": [10.5, 10.5, 30.0], "elements": "O O O O O Si Si O Si Si Si Si O O O O O O Si O O O Si O Si Si O Si Si O O O O O O Si O O O O Si O O O O Si Si Si O O O Si Si Si O O O O O O O Si O O O Si O O Si Si O O Hf Hf O Hf Hf O Hf O O O O O Hf O O O O Hf O O Hf Hf Hf Hf Hf O Hf O O Hf Hf O O O O O O O O Hf O O Hf O Hf O O O O O Hf O O Hf O O O O O Hf O O O O Hf O Hf O O O Hf O Ca O O V O O O V O V O Ca Ca O O O O O O O Ca V", "tags": "1110001010101101001111000100110001011100111010110101001111011100011100002121211222111211111221211111222121112222222222212111111221222111211212221111111111111111111111", "positions_angstrom": [[7.672, 0.64, 10.397], [1.314, 7.879, 10.014], [8.978, 7.85, 15.568], [3.056, 2.138, 5.614], [9.836, 2.84, 7.907], [6.588, 8.017, 8.864], [9.509, 7.95, 11.792], [6.633, 6.939, 7.659], [2.836, 8.24, 9.663], [5.746, 5.693, 7.171], [5.864, 3.742, 11.609], [9.728, 3.36, 6.352], [9.419, 9.19, 10.721], [4.273, 4.141, 12.037], [7.892, 8.933, 8.709], [2.649, 0.672, 11.343], [4.562, 0.267, 6.781], [6.863, 2.815, 7.847], [6.656, 6.797, 11.781], [2.072, 5.538, 11.04], [5.576, 3.944, 14.414], [6.386, 7.316, 10.284], [1.737, 2.535, 6.448], [1.404, 1.349, 7.524], [3.181, 6.99, 7.027], [0.862, 6.336, 10.25], [0.522, 5.616, 8.856], [4.098, 9.515, 7.648], [-0.259, 1.307, 16.111], [3.766, 9.593, 13.176], [2.936, 9.624, 8.8], [5.341, 8.984, 8.537], [10.031, 4.957, 6.478], [3.787, 1.636, 13.475], [1.696, 6.51, 6.626], [1.874, 2.006, 10.86], [3.649, 8.172, 11.052], [10.356, 8.381, 13.07], [3.284, 7.019, 8.662], [5.412, 4.876, 8.533], [3.939, 0.492, 12.329], [0.55, 1.64, 10.034], [6.629, 5.166, 11.753], [1.871, 3.975, 7.216], [5.642, 3.01, 10.189], [6.883, 3.196, 6.252], [8.342, 6.416, 15.442], [2.771, 4.116, 11.342], [3.531, 8.483, 6.525], [1.72, 3.088, 12.123], [0.426, 2.668, 5.492], [3.93, 8.042, 12.64], [5.512, 3.273, 8.647], [0.095, 1.511, 8.479], [10.047, 6.528, 11.148], [8.011, 7.478, 12.303], [2.819, 3.098, 10.043], [6.911, 6.17, 14.778], [6.562, 4.777, 6.123], [5.302, 0.496, 11.508], [7.475, 0.117, 13.021], [8.628, 10.079, 9.596], [9.449, 0.382, 8.382], [4.343, 6.039, 6.447], [8.344, 2.953, 5.644], [6.874, 0.926, 11.833], [6.711, 2.54, 12.29], [5.424, 7.321, 12.757], [0.892, 5.282, 7.318], [4.426, 1.811, 6.405], [4.299, 2.592, 7.828], [5.72, 2.302, 5.557], [6.455, 2.18, 23.802], [-0.668, 3.079, 20.132], [1.202, 1.036, 24.222], [-0.552, 8.467, 20.088], [2.954, 2.186, 23.802], [6.526, 7.025, 18.558], [8.255, 0.512, 18.661], [1.199, 6.29, 24.23], [-0.548, 3.439, 22.223], [8.202, 8.729, 24.171], [4.749, 7.279, 20.357], [1.574, 7.143, 20.025], [3.061, 3.192, 20.081], [4.707, 1.036, 24.225], [1.262, 2.207, 20.388], [3.136, 4.674, 14.56], [2.9, 9.834, 18.615], [6.425, 3.115, 20.106], [8.077, 1.968, 20.236], [-0.551, 5.965, 22.415], [2.95, 7.44, 23.799], [1.271, 0.674, 18.931], [8.202, 10.097, 22.693], [4.818, 5.884, 18.707], [6.501, 8.442, 20.081], [4.712, 4.559, 20.478], [4.848, 6.057, 14.848], [8.266, 9.803, 20.522], [8.2, 6.288, 24.232], [-0.549, 2.182, 23.802], [4.703, 10.101, 22.696], [4.722, 9.859, 20.493], [4.702, 6.292, 24.229], [6.339, 1.871, 18.293], [3.024, 1.864, 18.583], [0.829, 4.736, 20.472], [6.454, 0.714, 22.404], [4.701, 3.478, 24.176], [8.203, 3.474, 24.185], [1.201, 10.103, 22.693], [1.199, 8.731, 24.165], [-0.549, 8.691, 22.212], [6.452, 7.437, 23.802], [-0.549, 0.718, 22.407], [8.202, 4.847, 22.71], [6.461, 3.437, 22.223], [4.698, 8.732, 24.171], [4.84, 5.363, 16.726], [2.953, 8.692, 22.213], [8.305, 5.49, 16.863], [8.151, 5.822, 18.97], [8.219, 7.309, 20.376], [1.2, 9.744, 20.558], [4.745, 0.599, 18.731], [2.28, 8.774, 15.867], [6.457, 8.686, 22.215], [2.951, 5.964, 22.416], [-0.519, 1.669, 18.766], [2.955, 0.718, 22.409], [4.702, 4.852, 22.707], [1.204, 3.477, 24.177], [6.493, 9.832, 18.614], [8.213, 4.536, 20.582], [6.494, 4.495, 18.637], [-0.55, 7.439, 23.799], [4.798, 7.881, 15.789], [3.147, 8.502, 20.081], [8.201, 1.031, 24.223], [4.368, 10.336, 16.735], [6.454, 5.964, 22.415], [1.199, 4.85, 22.706], [2.954, 3.44, 22.22], [6.212, 3.478, 16.598], [0.12, 0.772, 14.656], [9.669, 4.272, 18.426], [3.699, 8.728, 16.775], [0.972, 5.475, 17.065], [1.079, 0.881, 16.949], [-0.432, 6.748, 18.828], [4.025, 3.234, 14.438], [-0.58, 9.674, 18.576], [-0.436, 4.638, 16.611], [3.151, 7.047, 13.63], [8.896, 9.777, 14.388], [2.492, 0.543, 15.217], [8.763, 0.819, 16.619], [-0.245, 3.006, 16.139], [4.014, 2.497, 15.936], [4.736, 2.009, 20.354], [3.592, 7.522, 18.147], [-0.809, 5.436, 15.005], [2.742, 4.947, 18.873], [0.971, 7.208, 14.594], [1.122, 5.764, 19.106]]}, "run_times": ["melt and quench of 2 cells with the learned potential PET-MAD, 64 runs (166 atoms): 2,355 to 5,177 s each on 4 vCPUs (AMD EPYC, Intel Xeon).", "r²SCAN relaxation, 128 runs (166 atoms): 123 to 894 s each on 16 vCPUs (AMD EPYC, Intel Xeon).", "HSE06 single point, 4 runs (166 atoms): 862 to 1,132 s each on 16 vCPUs (Intel Xeon)."]}